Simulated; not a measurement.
{"material": "amorphous SiO₂/largely crystalline HfO₂ with an oxide layer of 50% Ac and 50% Tl, at 3.6×10¹⁴ cations/cm²", "family": "thinner and thicker dipole layers between amorphous silica and largely crystalline hafnia", "design": {"dopant": "Ac", "codopant": "Tl", "share": 50, "cations": 4}, "added_cations_1e14_per_cm2": {"Ac": 1.81, "Tl": 1.81}, "method": "Learned potentials made this structure. NEP89 quenched the two films, and PET-MAD relaxed them, and then, with every mass set to 25 u, melted the middle of the stack at 5000 K, held it at 3200 K for 4.5 ps, cooled it to 1400 K in 9 ps and then to 100 K, and relaxed it. r²SCAN at 500 eV (PAW, Γ point, dipole correction) then relaxed it for up to 12 steps, towards 0.12 eV/Å. Atoms tagged 0 stayed where the potentials put them, and those tagged 2 moved as one body. The undoped stacks' and crystalline oxides' values were calculated beforehand in the DFT code, with the same PAW files. A threshold shift is the vacuum step of a blank, which is the same stack with a layer of HfO₂, less this stack's. The blank's layer has as many cations as this one. What HSE06 adds to the blank is taken from a blank with eight. No cell was tested for whether bonds still join the silica to the hafnia.", "check_against_measurements": "At this dose the method failed its check. With La, Al and Y, mean shifts from the blank were 0.165 V off, where predicting no shift gives 0.166, though the three came out in the measured order. From the stack with no layer, which wasn't the check's zero, they were 0.05 V off. The measured values were interpolated or scaled from other doses, and the other elements and quantities are unchecked at this one. No measured shift was compared for Ac. No measured shift was compared for Tl.", "limits": "There is no silicon channel, gate metal or fixed charge, and the layer was put at the interface by hand. The potentials have no explicit long-range electrostatics. PET-MAD's energies favour large dipoles more than r²SCAN's do, so it probably exaggerates differences between layers. The slab's free faces can set its gap. The melt's height is fixed by an assumed volume for each oxide, which the added thickness mostly repeats.", "note": "This is one small glass. Its step scatters from glass to glass by 0.6 to 1.2 V, depending on the layer, so only the mean of many is a prediction. A state's shares are as the DFT code divides it among the atoms, and another division would give other shares.", "zero_of_the_shifts": "The blank only adds HfO₂ to HfO₂, which should shift nothing, yet its vacuum step lies 0.21 ± 0.05 V from that of the stack with no layer, for an unknown cause. So the zero of these shifts is unsure by about that much, and those from the blank were mostly more negative than the measured ones.", "threshold_shift_of_all_cells_V": {"mean": -0.551, "standard_error": 0.073, "cells": 127, "mean_from_the_stack_with_no_layer": -0.332}, "r2SCAN": {"vacuum_step_hafnia_less_silica_eV": -0.583, "slab_gap_eV": 3.982, "highest_filled_state_shares": {"O": 0.95, "Si": 0.0, "Hf": 0.05, "Tl": 0.0, "Ac": 0.0}, "lowest_empty_state_shares": {"O": 0.35, "Si": 0.02, "Hf": 0.04, "Tl": 0.55, "Ac": 0.04}, "threshold_shift_V": -1.336, "largest_force_left_eV_per_angstrom": 0.297, "dopants": {"Ac": {"effective_coordination_number": 5.99, "oxygen_bond_angstrom": 2.542, "share_of_its_oxygens_on_Si": 0.67, "share_of_its_oxygens_on_Hf": 0.67}, "Tl": {"effective_coordination_number": 5.01, "oxygen_bond_angstrom": 2.795, "share_of_its_oxygens_on_Si": 0.73, "share_of_its_oxygens_on_Hf": 0.55}}, "Si_O_Si_bridges": 43, "oxygens_on_one_Si": 10, "O_O_bonds": 0}, "structure_from_the_learned_potentials": {"cell_angstrom": [10.5, 10.5, 28.0], "elements": "O O O O O O O O Si O Si O O O Si O Si O O Si O Si O O Si Si Si O O O Si O O O Si O Si O O O Si O O O O O O O O Si Si Si Si O Si O O O O Si O O Si O Si O Si O O O Si Si Hf O O Hf Hf O O O O Hf O O O O O Hf O Hf O O O O Hf O O Hf O Hf O Hf O O O O O O Hf O O O O Hf Hf Hf O Hf O O Hf O O O Hf O Hf O O O Hf Hf O O Hf O Hf O O O Hf O Hf O O O Tl Ac O Ac O Tl", "tags": "00101010110110110010100000011110010101010110100010100010111100111010101121212222121221211112112121121212221122221211212211212212212211211112121111111111", "positions_angstrom": [[5.346, 7.885, 5.682], [6.791, 5.822, 6.082], [7.231, 7.26, 12.435], [0.037, 2.566, 6.898], [5.948, 7.622, 14.869], [3.437, 4.273, 8.317], [0.2, 3.53, 12.336], [1.665, 0.792, 5.93], [3.569, 8.628, 11.445], [10.169, 0.169, 12.637], [1.586, 2.216, 6.692], [7.81, 5.584, 10.398], [0.385, 9.584, 10.354], [2.336, 8.826, 7.428], [7.158, 10.284, 9.577], [1.797, 3.43, 10.21], [7.77, 0.373, 6.53], [4.191, 5.452, 6.058], [4.836, 1.822, 12.436], [1.474, 7.513, 7.904], [6.028, 0.684, 10.271], [8.383, 5.905, 6.352], [7.542, 0.557, 8.126], [5.347, 9.317, 7.878], [9.937, 8.491, 6.142], [5.214, 8.133, 8.993], [2.143, 9.734, 6.067], [9.401, 7.692, 18.911], [4.504, 7.925, 12.592], [4.005, 8.004, 10.015], [9.947, 0.242, 11.016], [5.153, 6.782, 8.077], [8.458, 3.424, 8.217], [9.017, 5.433, 12.87], [2.932, 2.97, 9.132], [3.792, 10.232, 11.333], [5.375, 6.476, 6.48], [8.544, 3.036, 13.884], [8.534, 5.994, 7.977], [2.015, 8.156, 11.754], [9.028, 3.075, 6.719], [0.142, 4.367, 14.838], [9.909, 4.387, 9.919], [8.937, 9.77, 6.231], [9.804, 7.316, 11.269], [9.098, 7.178, 5.605], [3.725, 9.862, 5.626], [1.899, 6.135, 7.125], [8.446, 10.366, 10.569], [8.52, 4.809, 9.087], [6.008, 8.017, 13.298], [2.922, 4.879, 6.886], [5.168, 9.394, 6.25], [10.449, 7.977, 7.596], [0.694, 10.245, 13.926], [0.84, 8.941, 5.363], [6.629, 8.685, 9.711], [10.305, 1.728, 10.473], [1.583, 9.309, 17.022], [0.272, 3.271, 10.712], [6.382, 10.398, 5.816], [2.355, 1.893, 8.078], [0.687, 8.037, 10.735], [4.035, 2.172, 9.959], [7.65, 2.762, 15.239], [8.192, 1.866, 6.022], [4.678, 1.131, 11.015], [2.261, 3.598, 6.094], [1.374, 7.242, 9.495], [8.988, 4.465, 5.867], [9.702, 4.111, 13.525], [8.451, 6.41, 11.703], [4.002, 2.406, 22.212], [0.241, 8.718, 14.236], [2.713, 4.16, 22.582], [5.551, 7.646, 17.027], [1.337, 4.158, 21.112], [0.215, 9.409, 20.816], [7.994, 5.902, 20.622], [7.989, 9.403, 20.621], [6.39, 3.779, 15.308], [3.999, 9.406, 22.213], [3.955, 1.774, 16.625], [5.468, 5.907, 20.814], [5.153, 7.656, 22.633], [6.857, 4.322, 18.944], [2.741, 9.407, 20.63], [5.703, 4.374, 17.114], [4.361, 9.442, 16.82], [0.161, 4.3, 17.069], [6.886, 9.473, 16.92], [7.959, 7.655, 22.574], [6.898, 0.548, 19.03], [6.88, 6.026, 17.026], [1.336, 7.659, 21.114], [9.547, 9.242, 16.918], [2.708, 0.657, 22.584], [3.013, 9.342, 18.499], [1.548, 5.933, 16.973], [4.005, 5.906, 22.21], [9.305, 0.824, 18.326], [6.588, 4.158, 21.107], [4.113, 0.603, 18.91], [10.4, 7.659, 22.637], [5.155, 4.157, 22.635], [2.711, 7.66, 22.586], [2.237, 0.12, 13.816], [1.587, 4.158, 18.86], [9.248, 9.406, 22.205], [2.745, 5.91, 20.629], [0.217, 2.409, 20.816], [5.464, 9.409, 20.817], [4.345, 5.926, 16.776], [9.249, 2.408, 22.206], [5.493, 0.601, 17.498], [0.389, 0.503, 17.14], [5.151, 0.658, 22.637], [2.849, 2.349, 18.372], [7.958, 0.659, 22.57], [10.398, 0.658, 22.634], [0.294, 7.642, 17.452], [1.22, 2.436, 16.965], [7.96, 4.16, 22.583], [6.831, 7.743, 18.874], [6.581, 0.658, 21.105], [7.991, 2.416, 20.622], [8.186, 9.396, 18.521], [0.22, 5.91, 20.821], [10.402, 4.156, 22.636], [1.585, 0.632, 18.881], [1.334, 0.658, 21.112], [9.249, 5.906, 22.208], [8.747, 2.975, 16.493], [4.08, 4.007, 18.402], [6.583, 7.658, 21.104], [4.121, 7.615, 18.588], [2.995, 5.813, 18.421], [7.077, 1.222, 15.168], [1.619, 7.627, 18.99], [2.743, 2.404, 20.63], [8.222, 5.971, 18.527], [5.465, 2.409, 20.816], [8.097, 2.509, 18.504], [9.388, 4.155, 18.646], [10.479, 0.638, 15.13], [6.342, 9.608, 13.316], [1.989, 6.982, 14.299], [4.539, 0.577, 14.301], [9.559, 6.08, 16.929], [8.315, 9.679, 14.769], [6.372, 2.416, 17.492], [2.228, 3.103, 14.377]]}, "structure_after_r2SCAN": {"cell_angstrom": [10.5, 10.5, 28.0], "elements": "O O O O O O O O Si O Si O O O Si O Si O O Si O Si O O Si Si Si O O O Si O O O Si O Si O O O Si O O O O O O O O Si Si Si Si O Si O O O O Si O O Si O Si O Si O O O Si Si Hf O O Hf Hf O O O O Hf O O O O O Hf O Hf O O O O Hf O O Hf O Hf O Hf O O O O O O Hf O O O O Hf Hf Hf O Hf O O Hf O O O Hf O Hf O O O Hf Hf O O Hf O Hf O O O Hf O Hf O O O Tl Ac O Ac O Tl", "tags": "00101010110110110010100000011110010101010110100010100010111100111010101121212222121221211112112121121212221122221211212211212212212211211112121111111111", "positions_angstrom": [[5.346, 7.885, 5.682], [6.791, 5.822, 6.082], [7.216, 7.342, 12.27], [0.037, 2.566, 6.898], [6.103, 8.201, 14.657], [3.437, 4.273, 8.317], [0.21, 3.615, 12.266], [1.665, 0.792, 5.93], [3.529, 8.766, 11.366], [10.228, -0.155, 12.524], [1.586, 2.216, 6.692], [7.805, 5.586, 10.36], [0.418, 9.606, 10.117], [2.336, 8.826, 7.428], [7.165, 10.286, 9.571], [1.805, 3.404, 10.208], [7.77, 0.373, 6.53], [4.191, 5.452, 6.058], [4.824, 1.906, 12.358], [1.474, 7.513, 7.904], [6.085, 0.751, 10.23], [8.383, 5.905, 6.352], [7.542, 0.557, 8.126], [5.347, 9.317, 7.878], [9.937, 8.491, 6.142], [5.214, 8.133, 8.993], [2.143, 9.734, 6.067], [9.541, 8.209, 18.45], [4.513, 8.176, 12.541], [3.985, 8.027, 9.989], [9.992, 0.178, 10.926], [5.153, 6.782, 8.077], [8.458, 3.424, 8.217], [9.028, 5.562, 12.773], [2.932, 2.97, 9.132], [3.777, 10.346, 11.136], [5.375, 6.476, 6.48], [8.529, 3.132, 13.651], [8.534, 5.994, 7.977], [1.983, 8.271, 11.66], [9.028, 3.075, 6.719], [0.143, 4.579, 14.672], [9.926, 4.383, 9.872], [8.937, 9.77, 6.231], [9.787, 7.407, 11.162], [9.098, 7.178, 5.605], [3.725, 9.862, 5.626], [1.899, 6.135, 7.125], [8.481, 10.335, 10.516], [8.52, 4.809, 9.087], [6.11, 8.298, 13.034], [2.922, 4.879, 6.886], [5.168, 9.394, 6.25], [10.449, 7.977, 7.596], [0.797, 10.159, 13.867], [0.84, 8.941, 5.363], [6.619, 8.693, 9.712], [10.318, 1.711, 10.52], [1.707, 9.92, 16.691], [0.273, 3.268, 10.681], [6.382, 10.398, 5.816], [2.355, 1.893, 8.078], [0.686, 8.086, 10.632], [4.118, 2.248, 9.874], [7.581, 3.025, 15.005], [8.192, 1.866, 6.022], [4.726, 1.213, 10.942], [2.261, 3.598, 6.094], [1.385, 7.192, 9.474], [8.988, 4.465, 5.867], [9.7, 4.234, 13.403], [8.446, 6.493, 11.6], [4.13, 2.923, 21.856], [0.36, 8.73, 14.556], [2.841, 4.676, 22.226], [5.701, 8.15, 16.822], [1.464, 4.675, 20.756], [0.342, 9.926, 20.46], [8.122, 6.418, 20.266], [8.116, 9.92, 20.265], [6.54, 4.252, 15.042], [4.126, 9.923, 21.857], [3.995, 2.185, 16.267], [5.595, 6.424, 20.459], [5.281, 8.173, 22.278], [6.983, 4.849, 18.598], [2.868, 9.924, 20.274], [5.823, 4.91, 16.802], [4.477, 9.904, 16.516], [0.372, 4.823, 16.785], [7.001, 9.929, 16.647], [8.086, 8.172, 22.218], [7.004, 1.062, 18.669], [7.042, 6.544, 16.681], [1.464, 8.176, 20.758], [9.632, 9.855, 16.601], [2.836, 1.174, 22.228], [3.113, 9.865, 18.164], [1.724, 6.442, 16.54], [4.132, 6.423, 21.854], [9.455, 1.3, 18.194], [6.715, 4.675, 20.751], [4.243, 1.119, 18.56], [10.527, 8.176, 22.282], [5.282, 4.674, 22.279], [2.838, 8.176, 22.23], [2.313, -0.149, 13.498], [1.686, 4.727, 18.515], [9.375, 9.923, 21.849], [2.872, 6.427, 20.273], [0.344, 2.926, 20.46], [5.591, 9.926, 20.461], [4.484, 6.475, 16.469], [9.377, 2.924, 21.85], [5.632, 1.117, 17.115], [0.45, 1.053, 16.863], [5.278, 1.175, 22.281], [3.01, 2.811, 18.006], [8.085, 1.176, 22.214], [10.525, 1.174, 22.278], [0.416, 8.206, 16.903], [1.336, 2.924, 16.647], [8.088, 4.677, 22.227], [6.967, 8.22, 18.578], [6.708, 1.175, 20.749], [8.119, 2.932, 20.266], [8.337, 9.911, 18.208], [0.347, 6.426, 20.465], [10.529, 4.673, 22.28], [1.703, 1.146, 18.557], [1.462, 1.175, 20.756], [9.376, 6.422, 21.852], [8.759, 3.008, 16.179], [4.16, 4.52, 18.023], [6.711, 8.175, 20.748], [4.246, 8.134, 18.322], [3.101, 6.363, 18.073], [6.815, 1.554, 14.996], [1.719, 8.136, 18.552], [2.87, 2.921, 20.274], [8.392, 6.476, 18.166], [5.592, 2.926, 20.461], [8.176, 2.962, 18.178], [9.471, 4.604, 18.211], [10.717, 0.909, 14.778], [6.517, 9.849, 12.802], [1.998, 6.7, 13.962], [4.497, 0.41, 14.09], [9.73, 6.549, 16.567], [8.29, 10.109, 14.497], [6.388, 2.956, 17.24], [2.265, 3.023, 14.102]]}, "run_times": ["melt and quench of 2 cells with the learned potential PET-MAD, 64 runs (152 atoms): 2,760 to 8,044 s each on 4 vCPUs (AMD EPYC).", "r²SCAN relaxation, 127 runs (152 atoms): 263 to 1,882 s each on 16 vCPUs (AMD EPYC, Intel Xeon).", "HSE06 single point, 4 runs (152 atoms): 665 to 1,235 s each on 16 vCPUs (AMD EPYC, Intel Xeon)."]}